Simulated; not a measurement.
{"formula": "Co3Si4", "space_group": "Pnma", "property": "orbital make-up of the electronic states", "method": {"name": "r²SCAN, with Löwdin's projections of the states", "program": "our DFT code", "known_error": "In our tests on 61 crystals, our DFT code and VASP agreed within 0.05 eV on a centre and 1 point on a share nine times in ten, but another choice of orbitals often changes a share by 10 to 60% of itself, and typically moves a centre by 0.1 eV, or by 0.3 for an early metal's d and 0.7 for a metal's p."}, "notes": ["Our DFT code projects the states on free atoms' orbitals, made orthogonal by Löwdin's method, and our own script averages over energy, so counts and shares are approximate.", "A shell's centre is the mean energy of the middle 80% of its filled states, over all its element's atoms, and its marks are the means around their 10% and 90% points. Its count includes its share of the bonds, so a formally empty shell has one too.", "Energies are from the Fermi level, and states are counted down to −12 eV, or −17 for Si 3p. A shell may have gaps between its marks, so its centre is a mean and needn't be a level. Weight in a distant band can pull a mark far out, and the centre too.", "Densities of states are of both spins, and are converged to about 5%, except beside narrow peaks and in dips. Those at the Fermi level are averaged over about 0.1 eV, so beside a steep edge they take in its tail.", "The rest of the states lies in shells that aren't named, such as most elements' outer s, or in no orbital, as between the atoms. Most metals' empty p shells aren't projected on, so their neighbours' counts and shares take in part of that weight.", "The remaining notes are on the crystal's structure and ground state.", "r²SCAN puts the magnetic metals Cr, Fe and Co too low in energy beside many of their compounds, so one that has been made can seem unstable, most of all where that element is among its competing phases."], "values": {"filled_shells": {"Co 3d": {"electrons_per_atom": 8.1, "centre_eV": -2.3, "lower_mark_eV": -4.5, "upper_mark_eV": -0.9}, "Si 3p": {"electrons_per_atom": 2.8, "centre_eV": -4.84, "lower_mark_eV": -9.9, "upper_mark_eV": -1.6}}, "states_at_the_fermi_level_per_eV_per_atom": 0.14, "mean_states_per_eV_per_atom_in_ranges_from_the_fermi_level": {"−1.5 to 0 eV": 0.79, "−0.3 to 0 eV": 0.18, "0 to 0.3 eV": 0.14, "0 to 1.5 eV": 0.32}, "shares_at_the_fermi_level_percent": {"Co 3d": 59, "Si 3p": 30, "the rest": 11}, "states_at_the_fermi_level_per_eV_per_atom_of_its_element": {"Co 3d": 0.19, "Si 3p": 0.075}}, "structure": {"cell": {"a": 17.732, "b": 3.462, "c": 5.426}, "sites": [["Co", "4c", 0.0335, 0.25, 0.1838], ["Co", "4c", 0.1758, 0.25, 0.9982], ["Co", "4c", 0.3228, 0.25, 0.118], ["Si", "4c", 0.1454, 0.25, 0.3879], ["Si", "4c", 0.2672, 0.25, 0.7119], ["Si", "4c", 0.4092, 0.25, 0.4355], ["Si", "4c", 0.4495, 0.25, 0.9814]], "relaxed_in": "r²SCAN", "starting_structure": "a guess, made by putting other elements into another crystal's structure, and relaxing or resizing it with learned potentials"}, "ground_state": {"method": "r²SCAN", "program": "our DFT code", "energy_above_hull_meV_per_atom": 76, "magnetic_order": "none"}, "notes_on_the_results": {"notes": ["Within 1.5 eV of the Fermi level the density of states, per eV and atom and averaged over about 0.1 eV, is highest (1.74) at −1.40 eV. Within 1.5 eV of the Fermi level it is lowest (0.14) at +0.10 eV."]}, "run_times": {"this_property": ["Our DFT code, r²SCAN single point with density of states (28 atoms, 210 k-points, 912-point k-mesh for the density of states): 67 s on 16 vCPUs (AMD EPYC)."]}}